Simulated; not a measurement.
{"formula": "Mn5Ru6Ga", "space_group": "Cmmm", "property": "orbital make-up of the electronic states", "method": {"name": "r²SCAN, with Löwdin's projections of the states", "program": "our DFT code", "known_error": "In our tests on 61 crystals, our DFT code and VASP agreed within 0.05 eV on a centre and 1 point on a share nine times in ten, but another choice of orbitals often changes a share by 10 to 60% of itself, and typically moves a centre by 0.1 eV, or by 0.3 for an early metal's d and 0.7 for a metal's p."}, "notes": ["Our DFT code projects the states on free atoms' orbitals, made orthogonal by Löwdin's method, and our own script averages over energy, so counts and shares are approximate.", "A shell's centre is the mean energy of the middle 80% of its filled states, over all its element's atoms, and its marks are the means around their 10% and 90% points. Its count includes its share of the bonds, so a formally empty shell has one too.", "Energies are from the Fermi level, and states are counted down to −12 eV, or −17 for Ga 4s and Ga 4p. A shell may have gaps between its marks, so its centre is a mean and needn't be a level. Weight in a distant band can pull a mark far out, and the centre too.", "Densities of states are of both spins, and are converged to about 5%, except beside narrow peaks and in dips. Those at the Fermi level are averaged over about 0.1 eV, so beside a steep edge they take in its tail.", "The rest of the states lies in shells that aren't named, such as most elements' outer s, or in no orbital, as between the atoms. Most metals' empty p shells aren't projected on, so their neighbours' counts and shares take in part of that weight.", "The remaining notes are on the crystal's structure and ground state.", "r²SCAN can give a metal moments that are too large, or that the real one lacks, and can choose the wrong order.", "r²SCAN's large moments on Mn made several metals' volumes over 5% too large in our tests."], "values": {"filled_shells": {"Mn 3d": {"electrons_per_atom": 5.5, "centre_eV": -2.76, "lower_mark_eV": -4.7, "upper_mark_eV": -0.9}, "Ru 4d": {"electrons_per_atom": 7.4, "centre_eV": -2.62, "lower_mark_eV": -4.8, "upper_mark_eV": -0.7}, "Ga 4s": {"electrons_per_atom": 1.2, "centre_eV": -7.23, "lower_mark_eV": -8.7, "upper_mark_eV": -1.8}, "Ga 4p": {"electrons_per_atom": 2.4, "centre_eV": -3.63, "lower_mark_eV": -5.9, "upper_mark_eV": -0.8}}, "states_at_the_fermi_level_per_eV_per_atom": 0.51, "mean_states_per_eV_per_atom_in_ranges_from_the_fermi_level": {"−1.5 to 0 eV": 1.22, "−0.3 to 0 eV": 0.64, "0 to 0.3 eV": 0.48, "0 to 1.5 eV": 0.64}, "shares_at_the_fermi_level_percent": {"Ru 4d": 53, "Mn 3d": 26, "Ga 4p": 4, "Ga 4s": 1, "the rest": 17}, "states_at_the_fermi_level_per_eV_per_atom_of_its_element": {"Mn 3d": 0.32, "Ru 4d": 0.54, "Ga 4s": 0.038, "Ga 4p": 0.23}}, "structure": {"cell": {"a": 4.228, "b": 12.676, "c": 5.998}, "sites": [["Mn", "2a", 0, 0, 0], ["Mn", "4i", 0, 0.3323, 0], ["Mn", "4j", 0, 0.3336, 0.5], ["Ru", "4l", 0, 0.5, 0.2465], ["Ru", "8n", 0, 0.167, 0.2487], ["Ga", "2d", 0, 0, 0.5]], "relaxed_in": "r²SCAN", "starting_structure": "a calculated one from the Alexandria database"}, "ground_state": {"method": "r²SCAN", "program": "our DFT code", "energy_above_hull_meV_per_atom": 12, "magnetic_order": "ferromagnetic"}, "notes_on_the_results": {"notes": ["Within 1.5 eV of the Fermi level the density of states, per eV and atom and averaged over about 0.1 eV, is highest (1.69) at −1.35 eV. Within 1.5 eV of the Fermi level it is lowest (0.46) at +1.20 eV."]}, "run_times": {"this_property": ["Our DFT code, r²SCAN single point with density of states (12 atoms, 486 k-points, 2,816-point k-mesh for the density of states, spin-polarised): 77 s on 16 vCPUs (AMD EPYC)."]}}